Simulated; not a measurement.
{"formula": "Ni5CrO4(BO3)2", "space_group": "Pmc2_1", "property": "magnetic ground state among collinear orders", "method": {"name": "r²SCAN+U (U = 2.4 eV on Ni and 1 eV on Cr)", "program": "dft", "known_error": "On oxides and halides with a U in our tests, it told rightly whether a magnet has a net moment or is an antiferromagnet in 158 of 184, missed measured ordered moments by 0.3 μB on average, and gave an order to 10 of 11 that really have none. Its competing phases and elements may have used any of our builds. Put on one zero, their energies agreed within 0.13 meV per atom in nine of ten, but about one magnetic run in fifty ended in another state."}, "notes": ["The moments are spins alone, and a site's is that within a sphere whose radius is about 0.4 of its atom's shortest bond.", "A label such as Ni1 counts that element's sites, in the structure's order.", "The polarisation is averaged over about 0.1 eV."], "caution": "Some of these results are doubtful; see the notes after them.", "values": {"magnetic_order": "ferrimagnetic", "kind_of_order_is_decided_in_this_method": false, "net_moment_μB_per_formula_unit": 4.0, "magnetisation_T": 0.28, "site_moments_μB": {"Ni1": 1.64, "Ni2": -1.69, "Ni3": -1.7, "Ni4": 1.3, "Ni5": 1.64, "Cr": 2.42, "O1": -0.11, "O2": -0.14, "O3": -0.06, "O4": 0.12, "O7": 0.08, "O9": 0.04, "O10": -0.06}, "spin_polarisation_at_fermi_level_percent": 100, "whole_band_gap_of_the_insulating_spin_eV": 2.78, "list_of_orders": [{"order": "the ground state's order (spins opposed in none of the Ni4–Ni5 pairs at 2.72 Å, none of the Cr–Ni5 pairs at 2.77 Å, all of the Ni3–Ni4 pairs at 2.98 Å, all of the Cr–Ni3 pairs at 3.02 Å, all of the Ni2–Ni5 pairs at 3.05 Å, none of the Ni4–Ni5 pairs at 4.03 Å and none of the Cr–Ni5 pairs at 4.06 Å)", "energy_meV_per_magnetic_atom": -12.9}, {"order": "spins opposed in none of the Ni4–Ni5 pairs at 2.72 Å, none of the Cr–Ni5 pairs at 2.77 Å, all of the Ni3–Ni4 pairs at 2.98 Å, all of the Cr–Ni3 pairs at 3.02 Å, none of the Ni2–Ni5 pairs at 3.05 Å, none of the Ni4–Ni5 pairs at 4.03 Å and none of the Cr–Ni5 pairs at 4.06 Å", "energy_meV_per_magnetic_atom": -11.8}, {"order": "spins opposed in none of the Ni4–Ni5 pairs at 2.72 Å, none of the Cr–Ni5 pairs at 2.77 Å, all of the Ni3–Ni4 pairs at 2.98 Å, none of the Cr–Ni3 pairs at 3.02 Å, none of the Ni2–Ni5 pairs at 3.05 Å, none of the Ni4–Ni5 pairs at 4.03 Å and none of the Cr–Ni5 pairs at 4.06 Å", "energy_meV_per_magnetic_atom": -10.3}, {"order": "Cr opposed to Ni (spins opposed in none of the Ni4–Ni5 pairs at 2.72 Å, all of the Cr–Ni5 pairs at 2.77 Å, none of the Ni3–Ni4 pairs at 2.98 Å, all of the Cr–Ni3 pairs at 3.02 Å, none of the Ni2–Ni5 pairs at 3.05 Å, none of the Ni4–Ni5 pairs at 4.03 Å and all of the Cr–Ni5 pairs at 4.06 Å)", "energy_meV_per_magnetic_atom": -2.8}, {"order": "parallel spins", "energy_meV_per_magnetic_atom": 0}, {"order": "spins opposed in all of the Ni4–Ni5 pairs at 2.72 Å, all of the Cr–Ni5 pairs at 2.77 Å, all of the Ni3–Ni4 pairs at 2.98 Å, all of the Cr–Ni3 pairs at 3.02 Å, all of the Ni2–Ni5 pairs at 3.05 Å, all of the Ni4–Ni5 pairs at 4.03 Å and all of the Cr–Ni5 pairs at 4.06 Å", "energy_meV_per_magnetic_atom": 11.3}]}, "structure": {"cell": {"a": 2.969, "b": 9.145, "c": 12.184}, "sites": [["Ni", "2a", 0, 0.2468, 0], ["Ni", "2a", 0, 0.2471, 0.4392], ["Ni", "2a", 0, 0.2476, 0.7182], ["Ni", "2b", 0.5, 0.0101, 0.833], ["Ni", "2b", 0.5, 0.2461, 0.2189], ["Cr", "2b", 0.5, 0.4922, 0.6055], ["B", "2b", 0.5, 0.0258, 0.5796], ["B", "2b", 0.5, 0.4795, 0.8575], ["O", "2a", 0, 0.1284, 0.2982], ["O", "2a", 0, 0.1399, 0.8617], ["O", "2a", 0, 0.3618, 0.5759], ["O", "2a", 0, 0.3641, 0.1418], ["O", "2b", 0.5, 0.1, 0.4821], ["O", "2b", 0.5, 0.1017, 0.6769], ["O", "2b", 0.5, 0.1255, 0.0784], ["O", "2b", 0.5, 0.3708, 0.3588], ["O", "2b", 0.5, 0.4038, 0.9563], ["O", "2b", 0.5, 0.4031, 0.7595]], "relaxed_in": "r²SCAN+U (U = 2.4 eV on Ni and 1 eV on Cr)", "starting_structure": "a guess, made by putting other elements into another crystal's structure, and relaxing or resizing it with learned potentials"}, "ground_state": {"method": "r²SCAN+U", "program": "dft", "energy_above_hull_meV_per_atom": 0}, "notes_on_the_results": {"notes": ["By their coarse meshes of k-points, the list's energies can be several meV off.", "The magnetic order is undecided, since the lowest states are too close to rank with confidence. One of them has opposed spins and no net moment, and the values are for another. Spins are parallel out to 2.76 Å, and opposed in all of the Ni3–Ni4 pairs at 2.98 Å and in all of the Cr–Ni3 pairs at 3.02 Å. The pairs that O bridges at over 140° are Ni–O–Ni at 4.03 Å (164°), all parallel; and Cr–O–Ni at 4.06 Å (165°), all parallel.", "This is the lowest state found from 59 collinear starts. The list's distances and energies, per Ni or Cr atom, are from rougher runs with fewer k-points, on the structure relaxed from parallel spins. With the two compared states relaxed and with the full k-points, this state lies 13.6 meV per Ni or Cr atom below parallel spins. The gap depends on the order: in r²SCAN+U and on the same k-points, another state, with opposed spins and no net moment, has a gap of 0.32 eV. The list leaves out further states, from −9.5 up.", "The electrons with a U may settle in several states, and this is the lowest that a search found in this cell.", "It is a half-metal, with its gap in the minority spin.", "The crystal comes out as a metal with its U, which suits insulators: a U favours moments, and an order of charges or orbitals that would open a gap can be missed."]}}